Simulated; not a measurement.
{"formula": "Cu5In2S7", "space_group": "C2", "property": "relaxed structure and formation energy", "method": {"name": "r²SCAN", "program": "dft", "known_error": "On compounds other than oxides and halides in our tests, it missed measured formation enthalpies by 0.06 eV per atom and volumes by 1.6% on average. Its competing phases and elements may have used any of our builds. Put on one zero, their energies agreed within 0.13 meV per atom in nine of ten, but about one magnetic run in fifty ended in another state."}, "notes": ["A learned potential took the relaxation's first steps, and DFT finished it. No distortion of lower symmetry was looked for, except any that an order of spins or orbitals brings, so the crystal may be unstable against one.", "The hull is built from a list of measured and predicted phases of these elements, in the same method. Most of those were relaxed by a learned potential and then loosely by DFT, which in a few left the potential's cell as it was.", "In our tests the cohesive energies of 22 transition metals missed by 0.4 eV per atom on average, and a compound carries its elements' errors in proportion.", "The states at the Fermi level are averaged over about 0.1 eV.", "A label such as Cu1 counts that element's sites, in the structure's order.", "The formation energy is relative to fcc Cu, tetragonal In and orthorhombic S₈.", "Our list of phases has no other structure of this formula, so none was compared."], "values": {"formation_energy_eV_per_atom": -0.498, "energy_above_hull_meV_per_atom": 2, "cohesive_energy_eV_per_atom": 3.71, "band_gap_eV": 0.0, "states_at_fermi_level_per_eV_per_atom": 0.58, "unenhanced_sommerfeld_coefficient_mJ_per_K2_per_mol_of_atoms": 1.38, "density_g_per_cm3": 4.71, "volume_Å3_per_atom": 19.42, "magnetic_order": "none", "dimensions_of_bonding": 3, "is_polar": true, "nearest_neighbours_Å": {"Cu–S": 2.26, "In–S": 2.47}, "neighbours": {"Cu1, Cu2 and Cu3": "4 S at 2.26 to 2.31 Å [CuS₄ tetrahedron, angles 101 to 114°]", "In": "4 S (1 at 2.47, 2 at 2.48 and 1 at 2.50 Å) [InS₄ tetrahedron, angles 105 to 112°]", "S1": "2 Cu at 2.31 Å and 2 In at 2.50 Å", "S2, S3 and S4": "3 Cu at 2.26 to 2.28 Å and 1 In at 2.47 to 2.48 Å"}, "shortest_distances_of_other_pairs_Å": {"Cu–In": 3.71, "Cu–Cu": 3.75, "In–In": 3.94}, "lowest_mixture_of_other_formulas": [{"formula": "Cu2InS3", "space_group": "Fdd2", "share_of_atoms": 0.857, "formation_energy_eV_per_atom": -0.535, "structure_is_from": "Alexandria"}, {"formula": "CuS", "space_group": "R-3m", "share_of_atoms": 0.143, "formation_energy_eV_per_atom": -0.293, "structure_is_from": "our own calculations"}], "energy_above_that_mixture_meV_per_atom": 2}, "structure": {"cell": {"a": 12.04, "b": 5.379, "c": 8.492, "beta": 98.68}, "sites": [["Cu", "2a", 0, 0, 0], ["Cu", "4c", 0.1472, 0.998, 0.4236], ["Cu", "4c", 0.2146, 0.5011, 0.143], ["In", "4c", 0.0744, 0.5072, 0.7228], ["S", "2b", 0, 0.2196, 0.5], ["S", "4c", 0.0818, 0.7651, 0.2084], ["S", "4c", 0.148, 0.2299, 0.946], ["S", "4c", 0.2227, 0.7712, 0.6371]], "relaxed_in": "r²SCAN", "before_relaxation": {"source": "a guess, made by putting other elements into another crystal's structure, and relaxing or resizing it with learned potentials", "space_group": "C2", "cell": {"a": 12.039, "b": 5.39, "c": 8.487, "beta": 98.4}, "sites": [["Cu", "2a", 0, 0, 0], ["Cu", "4c", 0.147, 0.9972, 0.4234], ["Cu", "4c", 0.2154, 0.5002, 0.1425], ["In", "4c", 0.0738, 0.5071, 0.722], ["S", "2b", 0, 0.218, 0.5], ["S", "4c", 0.082, 0.7646, 0.2074], ["S", "4c", 0.1475, 0.2304, 0.9453], ["S", "4c", 0.2226, 0.7708, 0.6372]]}}, "notes_on_the_results": {"notes": ["Through their 4 S, Cu1 and Cu3 each share corners with 8 Cu (Cu–S–Cu 112 to 114°) and 4 In. Through its 4 S, Cu2 shares corners with 7 Cu (Cu–S–Cu 112 to 118°) and 5 In. Through its 4 S, In shares corners with 11 Cu and 1 In (In–S–In 104°).", "The CuS in the mixture lies 8 meV per atom below a measured form, which is in space group P6_3/mmc (COD 9009723).", "The relaxed crystal is itself among the listed phases, one built by analogy with a form of Cu₅Sn₂S₇.", "No lower state came from starting with parallel or opposed spins."]}, "run_times": {"relaxation_and_ground_state": ["The learned potential PET-MAD, first guess at the structure, which DFT may not use (14 atoms): 12 s on 4 vCPUs (Intel Xeon).", "r²SCAN single point, 2 runs (14 atoms): 29 s (36 k-points, spin-polarised) and 30 s (120 k-points, light settings) on 4 vCPUs (AMD EPYC).", "r²SCAN single point, 9 runs (14 atoms): from 14 s to 25 s (both of those: 120 k-points, spin-polarised, light settings) on 16 vCPUs (AMD EPYC), summing to 2.8 min.", "r²SCAN relaxation (14 atoms, 162 k-points, 4 steps): 22 s on 16 vCPUs (AMD EPYC).", "r²SCAN single point with band energies (14 atoms, 192 k-points, bands at 234 k-points): 37 s on 16 vCPUs (AMD EPYC).", "Together these used 65 vCPU-minutes."]}}